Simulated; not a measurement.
{"formula": "RbCoCl3", "space_group": "P6_3/mmc", "property": "electronic permittivity and Born charges", "method": {"name": "HSE06 perturbation theory, with the ions held, on the structure from r²SCAN+U+rVV10 (U = 2.3 eV on Co), in its magnetic order and averaged over that order's domains", "program": "dft", "known_error": "In our tests of HSE06 on 15 magnetic insulators, beside four in which it gave no value or didn't finish, the electronic permittivity was typically 6% from the measured one, and no crystal's mean error was much over 10%, except in two compounds of Eu, whose values were 20 and 51% too high."}, "notes": ["The indices and the reflectance, at normal incidence, hold well below the gap and above the vibrations, and the polarisability is by Clausius and Mossotti's relation. A single permittivity is a mean over directions, and the single index and the reflectance follow from the mean electronic permittivity. The principal indices are listed lowest first, and the birefringence is their spread.", "Tensors have x along a and y in the plane of a and b, and a Born tensor is that of the atom at its site's listed position, with a row for each direction of the field.", "The structure's stability wasn't tested in HSE06.", "The remaining notes are on the crystal's structure and ground state.", "In our tests on five chlorides and bromides, the gap in r²SCAN with a U was up to 1.5 eV too narrow.", "r²SCAN+U+rVV10 can choose the wrong magnetic order, or give one to a crystal that really has none."], "structure": {"cell": {"a": 6.951, "c": 5.897}, "sites": [["Rb", "2c", "1/3", "2/3", 0.25], ["Co", "2a", 0, 0, 0], ["Cl", "6h", 0.8378, 0.6756, 0.25]], "relaxed_in": "r²SCAN+U+rVV10 (U = 2.3 eV on Co)", "starting_structure": "a calculated one from the Materials Project"}, "values": {"electronic_permittivity": 2.94, "refractive_index": 1.72, "principal_refractive_indices": [1.691, 1.691, 1.764], "birefringence": 0.073, "reflectance_below_the_gap": 0.069, "electronic_polarisability_Å3_per_formula_unit": 11.6, "electronic_permittivity_tensor": [[2.86, 0, 0], [0, 2.86, 0], [0, 0, 3.11]], "born_charges_e": [{"site": "Rb", "mean": 1.34, "tensor": [[1.38, 0, 0], [0, 1.38, 0], [0, 0, 1.26]]}, {"site": "Co", "mean": 1.97, "tensor": [[1.64, 0, 0], [0, 1.64, 0], [0, 0, 2.62]]}, {"site": "Cl", "mean": -1.1, "tensor": [[-0.67, 0, 0], [0, -1.34, 0], [0, 0, -1.29]]}]}, "measured": ["The measured refractive index is 1.74, for light polarised along c (Swanson et al., NBS Monograph 25, Section 6, 1968).", "The measured refractive index is 1.668, for light polarised in the basal plane (Swanson et al., NBS Monograph 25, Section 6, 1968).", "An index that is measured with visible or near-infrared light lies above its long-wavelength limit, and the more so the nearer the light is to the gap."], "ground_state": {"method": "r²SCAN+U+rVV10", "program": "dft", "energy_above_hull_meV_per_atom": 0, "magnetic_order": "antiferromagnetic"}, "run_times": {"this_property": ["HSE06 single point (20 atoms, 12 k-points, spin-polarised): 5.2 min on 16 vCPUs (AMD EPYC).", "HSE06 DFPT permittivity and Born charges with their ground state (20 atoms, 12 k-points, further k-points of its own for the field's response, spin-polarised): 2.9 min on 32 vCPUs (AMD EPYC).", "Together these used 2.9 vCPU-hours."]}}